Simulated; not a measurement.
{"formula": "RbBr", "space_group": "Fm-3m", "property": "the elastic constants, and the bulk, shear and Young's moduli", "method": {"name": "small strains, starting from the crystal as relaxed in rev-vdW-DF2", "program": "VASP 6.6.1", "run_in": "rev-vdW-DF2", "as_run": ["VASP strained the relaxed crystal, in rev-vdW-DF2."], "in_general": "The cell is strained slightly along each independent direction, its atoms are relaxed, and the elastic constants are read from the stresses, in the ground state's own method and magnetic order. The moduli are Hill's means for a dense polycrystal at 0 K. They say how a perfect crystal gives at first, and nothing of when it yields or breaks. Our DFT code, VASP or ABINIT gives the forces and stresses, and our own scripts fit the constants to them. Outside our DFT code they also relax the atoms, and they correct VASP's stress for its cutoff."}, "notes": ["VASP strained the relaxed crystal, in rev-vdW-DF2."], "caution": "Some of these results are doubtful; see the notes after them.", "structure": {"cell": {"a": 6.872}, "sites": [["Rb", "4a", 0, 0, 0], ["Br", "4b", 0.5, 0.5, 0.5]], "relaxed_in": "rev-vdW-DF2", "starting_structure": "a measured one from the Crystallography Open Database"}, "values": {"bulk_modulus_in_GPa": 14, "shear_modulus_in_GPa": 7, "Young's_modulus_in_GPa": 19}, "notes_on_the_results": {"notes": ["Elastic constants in GPa (atoms relaxed under strains of about 1%): C₁₁ = 37.3, C₁₂ = 3.1, C₄₄ = 3.7.", "A polycrystal, by Hill's mean: bulk modulus 14.5 GPa, shear modulus 7.2 GPa, Young's modulus 18.6 GPa, Poisson's ratio 0.29. The crystal is so anisotropic that the mean is only a rough guide, since Reuss's and Voigt's bounds put the shear modulus between 5.4 and 9.1 GPa."]}, "run_times": {"this_calculation": ["The learned potential PET-OMat, finite-difference Hessian to precondition DFT's relaxation, 2 runs (2 atoms): 1 s each on 4 vCPUs.", "VASP, rev-vdW-DF2 relaxation in a fixed cell for the elastic constants, 2 runs (2 atoms, 6×6×6 k-mesh, 1 step): 24 to 25 s each on 16 vCPUs (AMD EPYC).", "Together these used 13 vCPU-minutes."]}}